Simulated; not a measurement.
{"material": "CoP on AlGaN₂(10-10)", "family": "contacts to nitride semiconductors", "design": {"semiconductor": "AlGaN2", "face": "(10-10)", "contact": "CoP"}, "name": "CoP on AlGaN₂(10-10)", "semiconductor": "AlGaN2", "semiconductor_face": "(10-10)", "contact": "CoP", "contact_structure": "relaxed from COD 9008928", "contact_space_group": "Pnma", "spin": "collinear, started from parallel moments", "terminating_element": null, "segregated_element": null, "method": "Periodic cells of alternating semiconductor and contact, each with two interfaces and its own orientation of the contact, which takes the strain. The learned potential PET-MAD chose each cell's endings and arrangement. Our DFT code then relaxed all but the semiconductor's middle in r²SCAN (PAW, 480 eV). A barrier joins r²SCAN's Fermi level to the bulk's HSE06 band edges through the electrostatic potential in that middle, with spin–orbit coupling in the valence edge. It is the named face's, and the interface energy is the mean of that face's and the opposite one's. The interface energy is against the bulk semiconductor and the strained contact, whose strain energy is r²SCAN's, at the chemical potentials given, which are in the middle of any range that is left free, and against the pure element for any added atoms. What any stress in that crystal adds to their difference is taken out. The comparison with measurements doesn't test that strain energy. The interface energy with no reservoir has each cell at the potentials that favour it least, of those that the two crystals allow with the difference between the two mixed elements held as given. A relaxation has settled once its forces are under 0.12 eV/Å and the next step promises under 0.03 eV, or once they are under 0.35 eV/Å and two steps have gained under 0.03 eV.", "check_against_measurements": {"summary": "This method failed its comparison with measurements on such contacts. Against published electron barriers of 13 contacts on GaN and AlN, it was 1.16 eV off (root mean square), though studies of n-type and p-type layers differ by more than that among themselves. Within one study, the difference between two contacts was 1.00 eV off, which is worse than the 0.42 eV of predicting none. AlGaN₂, BN, most compounds and interface energies are unchecked. That comparison came before the search was made to favour stoichiometric faces, and a rerun of most of its cases was still worse than predicting none. The calculated gaps of GaN and AlN are 3.15 and 5.61 eV, against a measured 3.43 (Liu et al., MRS Proceedings) and 6.02 (Physical Review B 82, 075208, 2010). So these values are this method's, and aren't known to be a real contact's.", "properties": {}}, "notes": ["this face is nonpolar, but the ordered crystal's two sides differ, so the barrier is one side's, and is rough, as the potential's slope in the semiconductor's middle is followed in a straight line to the face", "every interface is clean and at 0 K; the search lets the outer 3 to 4 Å of each crystal mix, which for a reactive metal can take up most or all of the contact, as that may be only 11 Å thick", "the search is short and can miss the lowest arrangement, and the barriers have no image lowering or band bending", "the k-mesh is shifted to leave out the zone's centre, so states at a band's very edge aren't sampled; a negative barrier means that the Fermi level lies in the band, and its size is rough", "VASP supplied the band edges' small steps from the k-mesh to the true extrema, and the spin–orbit shift", "the two mixed elements' chemical potentials differ as the energies of formation of AlN and GaN do, or as nearly as the contact allows", "in choosing the cells, any more or less N than a stoichiometric face has was priced at whichever end of the semiconductor's range of chemical potentials favours it least", "AlGaN₂ is an ordered crystal, which stands for the alloy with equal parts"], "electron_barrier_eV": 1.07, "hole_barrier_eV": 3.12, "hse06_band_gap_eV": 4.18, "interface_energy_J_per_m2": 1.44, "interface_energy_with_no_reservoir_J_per_m2": 1.44, "values_are": "means over the cells", "cells_without_a_result": 0, "barrier_standard_error_eV": 0.23, "barrier_standard_error_is": "from these cells' scatter", "chemical_potentials_against_the_elements_eV": {"Al": -2.6, "Ga": -0.65, "N": -0.65, "Co": -0.52, "P": -0.52}, "cells": [{"contact_face": "(001)", "contact_strains_percent": [1.8, -3.5], "area_angstrom2": 32.1, "formula": "Al18Co20Ga20N38P20", "electron_barrier_eV": 0.83, "hole_barrier_eV": 3.35, "interface_energy_J_per_m2": 1.3, "rough_electron_barrier_at_the_opposite_face_eV": 1.96, "k_mesh": [6, 6, 1], "largest_force_eV_per_angstrom": 0.119, "relaxation_settled": true, "thickest_mixed_layer_angstrom": 0.0, "contact_atoms": 40, "contact_atoms_over_3.6_angstrom_from_the_semiconductors": 24, "structure_from_the_learned_potential": {"lattice_angstrom": [[3.145, 5.098, 0.0], [-3.145, 5.098, 0.0], [1.563, -2.489, 40.418]], "species": ["P", "P", "P", "P", "Co", "Co", "Co", "Co", "P", "P", "Ga", "Ga", "N", "N", "N", "N", "Al", "Al", "Ga", "Ga", "N", "N", "N", "N", "Al", "Al", "N", "N", "Ga", "Ga", "Al", "N", "Al", "N", "Ga", "N", "Ga", "N", "Al", "N", "Al", "N", "Ga", "N", "Ga", "N", "Al", "N", "Al", "N", "Ga", "N", "Ga", "N", "Al", "N", "Al", "N", "Ga", "N", "Ga", "N", "Al", "N", "Al", "N", "Ga", "N", "Ga", "N", "Al", "Al", "N", "N", "N", "N", "Ga", "Ga", "Al", "Al", "N", "N", "N", "N", "Ga", "Ga", "P", "P", "Co", "Co", "Co", "Co", "P", "P", "P", "P", "Co", "Co", "Co", "Co", "P", "P", "P", "P", "Co", "Co", "Co", "Co", "P", "P", "P", "P", "Co", "Co", "Co", "Co"], "cartesian_positions_angstrom": [[1.58, 4.29, -17.23], [-1.567, 4.29, -17.23], [0.01, 7.42, -16.318], [0.01, 2.324, -16.306], [1.578, 5.881, -15.836], [-1.561, 5.881, -15.836], [-1.574, 3.408, -15.086], [1.598, 3.409, -15.087], [0.009, 10.143, -14.446], [0.009, 5.032, -14.442], [-0.016, 2.597, -13.244], [-0.016, 7.688, -13.242], [0.004, 0.681, -13.019], [0.003, 5.771, -13.017], [-0.002, 3.22, -11.405], [-0.002, 8.317, -11.405], [0.001, 10.205, -11.298], [0.001, 5.106, -11.296], [1.571, 7.638, -10.472], [-1.574, 7.638, -10.472], [-1.573, 5.681, -10.407], [1.573, 5.681, -10.407], [-1.574, 3.209, -8.652], [1.572, 3.209, -8.652], [-1.572, 5.105, -8.602], [1.573, 5.105, -8.601], [-0.0, 0.581, -7.707], [-0.0, 5.679, -7.707], [-0.001, 7.644, -7.726], [-0.001, 2.546, -7.726], [0.001, 5.106, -5.893], [-0.0, 3.21, -5.912], [0.001, 0.008, -5.893], [-0.0, 8.308, -5.912], [-1.573, 2.55, -4.994], [1.573, 5.681, -4.994], [1.573, 2.55, -4.994], [-1.573, 5.681, -4.994], [1.573, 5.109, -3.178], [1.573, 3.217, -3.178], [-1.573, 5.109, -3.178], [-1.573, 3.217, -3.178], [0.0, 2.55, -2.27], [0.0, 0.584, -2.27], [0.0, 7.647, -2.27], [0.0, 5.681, -2.27], [0.0, 0.012, -0.454], [0.0, 8.314, -0.454], [0.0, 5.109, -0.454], [0.0, 3.217, -0.454], [1.573, 2.55, 0.454], [-1.573, 5.681, 0.454], [-1.573, 2.55, 0.454], [1.573, 5.681, 0.454], [-1.573, 5.109, 2.27], [-1.573, 3.217, 2.27], [1.573, 5.109, 2.27], [1.573, 3.217, 2.27], [0.0, 7.647, 3.178], [0.0, 5.681, 3.178], [0.0, 2.55, 3.178], [0.0, 0.584, 3.178], [0.0, 5.109, 4.994], [0.0, 3.217, 4.994], [0.0, 0.012, 4.994], [0.0, 8.314, 4.994], [-1.572, 2.553, 5.892], [1.572, 5.686, 5.909], [1.573, 2.553, 5.893], [-1.573, 5.686, 5.909], [1.574, 5.104, 7.698], [-1.572, 5.104, 7.698], [-1.572, 3.213, 7.732], [1.573, 3.213, 7.733], [0.0, 0.585, 8.623], [-0.0, 5.683, 8.623], [0.001, 2.55, 8.626], [0.001, 7.648, 8.626], [0.002, 10.195, 10.387], [-0.001, 5.098, 10.387], [-0.001, 3.212, 10.466], [0.003, 8.31, 10.466], [1.572, 5.701, 11.318], [-1.573, 5.71, 11.322], [1.575, 2.646, 11.501], [-1.571, 2.638, 11.506], [1.57, 5.064, 12.934], [-1.576, 5.093, 12.944], [0.019, 8.536, 13.604], [-0.035, 3.439, 13.605], [-0.013, 0.823, 14.236], [0.004, 5.921, 14.236], [-1.579, 7.484, 14.758], [1.566, 7.478, 14.783], [-0.002, 9.457, 15.698], [-0.004, 4.36, 15.698], [1.568, 5.953, 16.399], [-1.577, 5.957, 16.39], [1.571, 3.403, 16.941], [-1.575, 3.403, 16.946], [-0.006, 6.931, 17.613], [-0.003, 1.833, 17.613], [1.57, 4.968, 18.474], [-1.575, 4.971, 18.472], [-0.005, 8.494, 19.152], [-0.005, 3.396, 19.152], [-0.004, 5.945, 19.712], [-0.003, 0.848, 19.712], [-1.576, 7.519, 20.395], [1.569, 7.52, 20.395], [-0.001, 9.481, 21.252], [-0.002, 4.384, 21.252], [1.569, 5.954, 21.93], [-1.576, 5.954, 21.934], [1.571, 3.408, 22.449], [-1.574, 3.409, 22.452]]}, "structure_relaxed_in_r2scan": {"lattice_angstrom": [[3.145, 5.098, 0.0], [-3.145, 5.098, 0.0], [1.567, -2.504, 40.412]], "species": ["P", "P", "P", "P", "Co", "Co", "Co", "Co", "P", "P", "Ga", "Ga", "N", "N", "N", "N", "Al", "Al", "Ga", "Ga", "N", "N", "N", "N", "Al", "Al", "N", "N", "Ga", "Ga", "Al", "N", "Al", "N", "Ga", "N", "Ga", "N", "Al", "N", "Al", "N", "Ga", "N", "Ga", "N", "Al", "N", "Al", "N", "Ga", "N", "Ga", "N", "Al", "N", "Al", "N", "Ga", "N", "Ga", "N", "Al", "N", "Al", "N", "Ga", "N", "Ga", "N", "Al", "Al", "N", "N", "N", "N", "Ga", "Ga", "Al", "Al", "N", "N", "N", "N", "Ga", "Ga", "P", "P", "Co", "Co", "Co", "Co", "P", "P", "P", "P", "Co", "Co", "Co", "Co", "P", "P", "P", "P", "Co", "Co", "Co", "Co", "P", "P", "P", "P", "Co", "Co", "Co", "Co"], "cartesian_positions_angstrom": [[1.575, 4.303, -17.218], [-1.571, 4.303, -17.218], [0.002, 7.419, -16.284], [0.002, 2.316, -16.268], [1.568, 5.891, -15.816], [-1.563, 5.891, -15.816], [-1.582, 3.431, -15.086], [1.586, 3.431, -15.086], [0.002, 10.149, -14.448], [0.002, 5.035, -14.44], [0.001, 2.615, -13.255], [0.001, 7.705, -13.254], [0.002, 0.691, -13.017], [0.002, 5.783, -13.014], [0.001, 3.224, -11.398], [0.001, 8.322, -11.399], [0.001, 10.208, -11.301], [0.001, 5.109, -11.298], [1.574, 7.643, -10.477], [-1.572, 7.643, -10.477], [-1.572, 5.687, -10.4], [1.574, 5.687, -10.4], [-1.572, 3.21, -8.646], [1.573, 3.21, -8.646], [-1.572, 5.106, -8.605], [1.574, 5.106, -8.605], [0.0, 0.583, -7.702], [0.0, 5.681, -7.703], [0.0, 7.643, -7.729], [0.0, 2.546, -7.729], [0.0, 5.106, -5.897], [0.0, 3.211, -5.906], [0.0, 0.008, -5.897], [0.0, 8.308, -5.906], [-1.573, 2.55, -4.994], [1.573, 5.681, -4.994], [1.573, 2.55, -4.994], [-1.573, 5.681, -4.994], [1.573, 5.109, -3.178], [1.573, 3.217, -3.178], [-1.573, 5.109, -3.178], [-1.573, 3.217, -3.178], [0.0, 2.55, -2.27], [0.0, 0.584, -2.27], [0.0, 7.647, -2.27], [0.0, 5.681, -2.27], [0.0, 0.012, -0.454], [0.0, 8.314, -0.454], [0.0, 5.109, -0.454], [0.0, 3.217, -0.454], [1.573, 2.55, 0.454], [-1.573, 5.681, 0.454], [-1.573, 2.55, 0.454], [1.573, 5.681, 0.454], [-1.573, 5.109, 2.27], [-1.573, 3.217, 2.27], [1.573, 5.109, 2.27], [1.573, 3.217, 2.27], [0.0, 7.647, 3.178], [0.0, 5.681, 3.178], [0.0, 2.55, 3.178], [0.0, 0.584, 3.178], [0.0, 5.109, 4.994], [0.0, 3.217, 4.994], [0.0, 0.012, 4.994], [0.0, 8.314, 4.994], [-1.573, 2.554, 5.901], [1.573, 5.687, 5.906], [1.573, 2.554, 5.901], [-1.573, 5.687, 5.906], [1.573, 5.107, 7.706], [-1.573, 5.107, 7.705], [-1.572, 3.214, 7.729], [1.573, 3.214, 7.73], [0.001, 0.591, 8.621], [-0.001, 5.688, 8.621], [-0.0, 2.556, 8.646], [0.001, 7.653, 8.645], [0.001, 10.199, 10.399], [-0.002, 5.101, 10.399], [-0.001, 3.22, 10.465], [0.003, 8.317, 10.464], [1.572, 5.71, 11.31], [-1.573, 5.718, 11.317], [1.574, 2.66, 11.535], [-1.572, 2.647, 11.54], [1.57, 5.071, 12.939], [-1.575, 5.111, 12.955], [0.022, 8.539, 13.57], [-0.034, 3.442, 13.57], [-0.013, 0.834, 14.215], [0.007, 5.931, 14.215], [-1.577, 7.479, 14.719], [1.568, 7.484, 14.754], [-0.002, 9.468, 15.68], [-0.005, 4.37, 15.68], [1.569, 5.96, 16.375], [-1.576, 5.964, 16.366], [1.569, 3.412, 16.906], [-1.576, 3.408, 16.913], [-0.006, 6.928, 17.592], [-0.002, 1.83, 17.592], [1.569, 4.966, 18.456], [-1.576, 4.969, 18.454], [-0.004, 8.482, 19.147], [-0.003, 3.384, 19.147], [-0.003, 5.933, 19.695], [-0.004, 0.836, 19.695], [-1.576, 7.524, 20.402], [1.569, 7.525, 20.402], [-0.002, 9.482, 21.262], [-0.005, 4.384, 21.262], [1.569, 5.958, 21.93], [-1.576, 5.959, 21.932], [1.569, 3.411, 22.446], [-1.576, 3.412, 22.451]]}}, {"contact_face": "(011)", "contact_strains_percent": [1.8, -2.2], "area_angstrom2": 32.1, "formula": "Al18Co20Ga20N38P20", "electron_barrier_eV": 1.3, "hole_barrier_eV": 2.88, "interface_energy_J_per_m2": 1.58, "rough_electron_barrier_at_the_opposite_face_eV": 1.85, "k_mesh": [6, 4, 1], "largest_force_eV_per_angstrom": 0.076, "relaxation_settled": true, "thickest_mixed_layer_angstrom": 0.0, "contact_atoms": 40, "contact_atoms_over_3.6_angstrom_from_the_semiconductors": 24, "structure_from_the_learned_potential": {"lattice_angstrom": [[0.0, 5.098, 0.0], [-6.291, 0.0, 0.0], [-1.166, -2.442, 40.439]], "species": ["P", "P", "P", "P", "Co", "Co", "Co", "Co", "P", "P", "Ga", "Ga", "N", "N", "N", "N", "Al", "Al", "Ga", "Ga", "N", "N", "N", "N", "Al", "Al", "N", "N", "Ga", "Ga", "Al", "N", "Al", "N", "Ga", "N", "Ga", "N", "Al", "N", "Al", "N", "Ga", "N", "Ga", "N", "Al", "N", "Al", "N", "Ga", "N", "Ga", "N", "Al", "N", "Al", "N", "Ga", "N", "Ga", "N", "Al", "N", "Al", "N", "Ga", "N", "Ga", "N", "Al", "Al", "N", "N", "N", "N", "Ga", "Ga", "Al", "Al", "N", "N", "N", "N", "Ga", "Ga", "P", "P", "Co", "Co", "Co", "Co", "P", "P", "P", "P", "Co", "Co", "Co", "Co", "P", "P", "P", "P", "Co", "Co", "Co", "Co", "P", "P", "P", "P", "Co", "Co", "Co", "Co"], "cartesian_positions_angstrom": [[-1.882, 4.972, -17.331], [-5.035, 4.422, -17.244], [-0.244, 2.576, -16.273], [-3.383, 2.049, -16.249], [-5.171, 0.907, -15.787], [-1.561, 0.97, -15.602], [-2.086, 3.578, -15.266], [-4.792, 3.512, -15.051], [-3.41, 0.113, -14.515], [-0.21, 4.845, -14.369], [-3.153, 2.676, -13.256], [-5.988, 2.471, -13.204], [-3.299, 0.761, -13.039], [-0.143, 0.615, -12.997], [-6.27, 3.185, -11.417], [-3.132, 3.247, -11.413], [-3.163, 5.133, -11.323], [-0.02, 5.077, -11.273], [-1.566, 2.534, -10.484], [-4.7, 2.542, -10.449], [-1.594, 0.579, -10.409], [-4.731, 0.582, -10.408], [-1.569, 3.207, -8.663], [-4.713, 3.21, -8.644], [-1.582, 5.103, -8.602], [-4.719, 5.105, -8.597], [-0.005, 0.579, -7.711], [-3.149, 0.581, -7.705], [-0.001, 2.544, -7.726], [-3.138, 2.545, -7.723], [-6.291, 0.008, -5.893], [-6.291, 3.21, -5.914], [-3.145, 0.008, -5.89], [-3.144, 3.21, -5.913], [-1.573, 2.55, -4.994], [-1.573, 0.584, -4.994], [-4.718, 2.55, -4.994], [-4.718, 0.584, -4.994], [-4.718, 0.012, -3.178], [-4.718, 3.217, -3.178], [-1.573, 0.012, -3.178], [-1.573, 3.217, -3.178], [-6.291, 2.55, -2.27], [-6.291, 0.584, -2.27], [-3.145, 2.55, -2.27], [-3.145, 0.584, -2.27], [-3.145, 0.012, -0.454], [-3.145, 3.217, -0.454], [-6.291, 0.012, -0.454], [-6.291, 3.217, -0.454], [-4.718, 2.55, 0.454], [-4.718, 0.584, 0.454], [-1.573, 2.55, 0.454], [-1.573, 0.584, 0.454], [-1.573, 0.012, 2.27], [-1.573, 3.217, 2.27], [-4.718, 0.012, 2.27], [-4.718, 3.217, 2.27], [-3.145, 2.55, 3.178], [-3.145, 0.584, 3.178], [-6.291, 2.55, 3.178], [-6.291, 0.584, 3.178], [-6.291, 0.012, 4.994], [-6.291, 3.217, 4.994], [-3.145, 0.012, 4.994], [-3.145, 3.217, 4.994], [-1.575, 2.553, 5.891], [-1.574, 0.589, 5.905], [-4.716, 2.553, 5.895], [-4.717, 0.588, 5.911], [-1.572, 5.105, 7.692], [-4.712, 5.104, 7.701], [-1.583, 3.214, 7.731], [-4.716, 3.212, 7.738], [-0.002, 0.586, 8.61], [-3.135, 0.584, 8.629], [-0.008, 2.548, 8.612], [-3.146, 2.551, 8.644], [-6.291, 5.101, 10.372], [-3.123, 5.103, 10.397], [-0.026, 3.216, 10.441], [-3.165, 3.212, 10.498], [-4.711, 0.578, 11.287], [-1.544, 0.65, 11.337], [-4.772, 2.608, 11.473], [-1.579, 2.697, 11.531], [-4.669, 4.866, 12.858], [-1.484, 0.183, 13.005], [-0.131, 3.606, 13.628], [-2.767, 3.654, 13.788], [-3.312, 1.051, 14.018], [-5.987, 0.999, 14.168], [-1.488, 2.12, 14.709], [-4.625, 2.668, 14.72], [-6.1, 4.542, 15.712], [-2.959, 5.066, 15.769], [-1.635, 3.562, 16.528], [-4.749, 1.037, 16.503], [-4.313, 3.577, 16.8], [-1.138, 1.014, 16.751], [-6.14, 2.584, 17.573], [-2.988, 1.989, 17.569], [-4.552, 0.07, 18.51], [-1.404, 4.584, 18.517], [-3.242, 3.586, 19.284], [-0.1, 1.041, 19.314], [-5.908, 3.589, 19.568], [-2.768, 1.036, 19.602], [-1.458, 2.616, 20.365], [-4.607, 2.037, 20.373], [-6.158, 0.036, 21.31], [-3.024, 4.538, 21.316], [-4.869, 3.562, 22.139], [-1.696, 1.027, 22.099], [-1.255, 3.579, 22.344], [-4.37, 1.011, 22.362]]}, "structure_relaxed_in_r2scan": {"lattice_angstrom": [[0.0, 5.098, 0.0], [-6.291, 0.0, 0.0], [-1.237, -2.439, 40.48]], "species": ["P", "P", "P", "P", "Co", "Co", "Co", "Co", "P", "P", "Ga", "Ga", "N", "N", "N", "N", "Al", "Al", "Ga", "Ga", "N", "N", "N", "N", "Al", "Al", "N", "N", "Ga", "Ga", "Al", "N", "Al", "N", "Ga", "N", "Ga", "N", "Al", "N", "Al", "N", "Ga", "N", "Ga", "N", "Al", "N", "Al", "N", "Ga", "N", "Ga", "N", "Al", "N", "Al", "N", "Ga", "N", "Ga", "N", "Al", "N", "Al", "N", "Ga", "N", "Ga", "N", "Al", "Al", "N", "N", "N", "N", "Ga", "Ga", "Al", "Al", "N", "N", "N", "N", "Ga", "Ga", "P", "P", "Co", "Co", "Co", "Co", "P", "P", "P", "P", "Co", "Co", "Co", "Co", "P", "P", "P", "P", "Co", "Co", "Co", "Co", "P", "P", "P", "P", "Co", "Co", "Co", "Co"], "cartesian_positions_angstrom": [[-1.805, 4.951, -17.312], [-4.964, 4.432, -17.242], [-0.2, 2.573, -16.273], [-3.351, 2.068, -16.231], [-5.139, 0.907, -15.765], [-1.534, 0.968, -15.57], [-2.003, 3.574, -15.229], [-4.754, 3.525, -15.058], [-3.374, 0.106, -14.531], [-0.186, 4.822, -14.348], [-3.138, 2.674, -13.266], [-6.043, 2.517, -13.239], [-3.29, 0.754, -13.049], [-0.142, 0.651, -12.995], [-6.28, 3.204, -11.399], [-3.142, 3.248, -11.404], [-3.171, 5.136, -11.336], [-0.03, 5.094, -11.283], [-1.571, 2.546, -10.492], [-4.711, 2.551, -10.466], [-1.606, 0.592, -10.401], [-4.736, 0.594, -10.402], [-1.576, 3.211, -8.652], [-4.718, 3.214, -8.639], [-1.589, 5.109, -8.61], [-4.724, 5.111, -8.608], [-0.01, 0.585, -7.706], [-3.154, 0.587, -7.698], [-0.005, 2.548, -7.734], [-3.145, 2.548, -7.729], [-6.292, 0.009, -5.902], [-6.291, 3.21, -5.906], [-3.147, 0.009, -5.898], [-3.145, 3.211, -5.904], [-1.573, 2.55, -4.994], [-1.573, 0.584, -4.994], [-4.718, 2.55, -4.994], [-4.718, 0.584, -4.994], [-4.718, 0.012, -3.178], [-4.718, 3.217, -3.178], [-1.573, 0.012, -3.178], [-1.573, 3.217, -3.178], [-6.291, 2.55, -2.27], [-6.291, 0.584, -2.27], [-3.145, 2.55, -2.27], [-3.145, 0.584, -2.27], [-3.145, 0.012, -0.454], [-3.145, 3.217, -0.454], [-6.291, 0.012, -0.454], [-6.291, 3.217, -0.454], [-4.718, 2.55, 0.454], [-4.718, 0.584, 0.454], [-1.573, 2.55, 0.454], [-1.573, 0.584, 0.454], [-1.573, 0.012, 2.27], [-1.573, 3.217, 2.27], [-4.718, 0.012, 2.27], [-4.718, 3.217, 2.27], [-3.145, 2.55, 3.178], [-3.145, 0.584, 3.178], [-6.291, 2.55, 3.178], [-6.291, 0.584, 3.178], [-6.291, 0.012, 4.994], [-6.291, 3.217, 4.994], [-3.145, 0.012, 4.994], [-3.145, 3.217, 4.994], [-1.575, 2.553, 5.901], [-1.572, 0.591, 5.893], [-4.718, 2.555, 5.91], [-4.716, 0.59, 5.902], [-1.57, 5.11, 7.696], [-4.711, 5.11, 7.712], [-1.584, 3.218, 7.714], [-4.721, 3.216, 7.731], [-0.002, 0.596, 8.602], [-3.128, 0.595, 8.615], [-0.018, 2.559, 8.637], [-3.146, 2.561, 8.659], [-6.279, 5.105, 10.384], [-3.118, 5.11, 10.403], [-0.051, 3.224, 10.439], [-3.166, 3.222, 10.475], [-4.698, 0.605, 11.257], [-1.531, 0.648, 11.34], [-4.786, 2.635, 11.507], [-1.609, 2.705, 11.568], [-4.624, 4.824, 12.826], [-1.446, 0.187, 13.018], [-0.076, 3.62, 13.637], [-2.709, 3.648, 13.792], [-3.272, 1.04, 13.983], [-5.946, 1.012, 14.116], [-1.451, 2.106, 14.709], [-4.576, 2.675, 14.705], [-6.115, 4.565, 15.701], [-2.975, 5.058, 15.761], [-1.639, 3.574, 16.516], [-4.761, 1.023, 16.508], [-4.336, 3.563, 16.818], [-1.159, 1.028, 16.781], [-6.159, 2.584, 17.589], [-3.006, 1.99, 17.58], [-4.56, 0.052, 18.519], [-1.414, 4.56, 18.518], [-3.246, 3.582, 19.313], [-0.096, 1.01, 19.325], [-5.938, 3.56, 19.597], [-2.784, 1.033, 19.61], [-1.471, 2.596, 20.396], [-4.616, 2.024, 20.405], [-6.154, 0.033, 21.33], [-3.029, 4.528, 21.354], [-4.866, 3.582, 22.211], [-1.683, 1.013, 22.115], [-1.261, 3.562, 22.367], [-4.385, 1.025, 22.383]]}}], "notes_on_the_results": {"notes": ["the learned potential has no spin; in r²SCAN the moments were started parallel, and some may have turned over; no other start was tried, though another order may lie lower, and the real crystal may be antiferromagnetic or nonmagnetic"]}, "run_times": ["structure search with the learned potential PET-MAD, 2 runs (116 atoms): 556 to 611 s each on 16 vCPUs (AMD EPYC).", "r²SCAN relaxation in our DFT code, 2 runs (116 atoms): 365 to 560 s each on 16 vCPUs (AMD EPYC).", "r²SCAN single point in our DFT code (116 atoms): 2,114 s on 16 vCPUs (AMD EPYC).", "r²SCAN single point in our DFT code (116 atoms): 286 s on 16 vCPUs (AMD EPYC).", "r²SCAN relaxation of the bulk contact, strained and unstrained, in our DFT code, 2 runs (8 atoms): 233 to 364 s each on 4 vCPUs (Intel Xeon)."]}